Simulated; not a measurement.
{"formula": "V2GeC", "space_group": "P6_3/mmc", "property": "the optical frequencies, with the atoms that move in each", "method": {"name": "lattice dynamics at Γ, starting from the crystal as relaxed in OFR2", "program": "VASP 6.6.1", "run_in": "OFR2", "as_run": ["VASP calculated the vibrations at Γ from displacements in OFR2, for the relaxed crystal."], "in_general": "The harmonic frequencies at the zone centre of the primitive cell are calculated in the ground state's own method and magnetic order, for a metal or an insulator. They leave out the longitudinal shift, anharmonicity and the rest of the zone, so they can't show that a crystal is stable. Against 15 or more crystals' measurements, r²SCAN's and HSE06's highest frequency was typically 2 or 3% off, more if soft. Our DFT code gives the force constants, or VASP the forces on displaced atoms, from which our own scripts take them. The scripts impose the crystal's symmetry and the acoustic sum rule, and find the modes."}, "notes": ["VASP calculated the vibrations at Γ from displacements in OFR2, for the relaxed crystal."], "values": {"lowest_optical_vibration_at_Γ_in_cm⁻¹": 121, "highest_vibration_at_Γ_without_the_longitudinal_shift_in_cm⁻¹": 666}, "structure": {"cell": {"a": 2.998, "c": 11.967}, "sites": [["V", "4f", "1/3", "2/3", 0.5894], ["Ge", "2c", "1/3", "2/3", 0.25], ["C", "2a", 0, 0, 0]], "relaxed_in": "OFR2", "starting_structure": "a calculated one from the Materials Project"}, "notes_on_the_results": {"notes": ["Optical vibrations at Γ in cm⁻¹, each with the element that has the largest share of its kinetic energy: 121 (×2, 95% Ge), 125 (×2, 90% V), 165 (×2, 61% Ge), 166 (91% V), 199 (87% Ge), 259 (×2, 95% V), 261 (×2, 100% V), 291 (61% Ge), 320 (100% V), 349 (87% V), 633 (91% C), 635 (90% C), 663 (×2, 90% C), 666 (×2, 90% C).", "Each element's frequency in cm⁻¹, if one of its atoms moved in every primitive cell, all in step, with the other atoms held, as a root mean square over sites and directions: V 262, Ge 168 and C 624. That leaves out the forces between an atom and its own copies, the nearest 3.0 Å away, so an atom that moved alone could be far faster. The root mean square of all the frequencies at Γ, with the three acoustic ones as zero, is 373 cm⁻¹."]}, "run_times": {"this_calculation": ["VASP, OFR2 forces in one displaced cell for Γ phonons, 8 runs (8 atoms, 1,445 k-points): 3.5 to 12 min each on 16 vCPUs (AMD EPYC), summing to 73 min."]}}